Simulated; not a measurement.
{"formula": "Ca2AuN", "space_group": "Cmcm", "property": "optical response and colour of a metal", "method": {"name": "r²SCAN", "program": "dft", "known_error": "In our tests on 21 metals, its reflectance near 633 nm missed the measured one by 4 percentage points in the median, but by 19 to 28 in copper, TiN and AuAl₂, and in an earlier test by 38 in VN."}, "notes": ["The spectrum is that of independent particles, without local fields or spin–orbit coupling. The free electrons' damping isn't calculated, but taken as 0.1 eV. The transitions between bands are smeared by 0.1 eV, and their lifetimes, which would smooth peaks and dips, are left out.", "A reflectance is a flat surface's at normal incidence, and the colour is that of its mirror reflection in daylight. They and ε are means over polarisations. The film is free-standing and has that mean ε, and the sunlight is AM1.5G. The sphere is far smaller than the wavelength, and a value for a range is a mean over photon energy. The dip is the lowest clear local minimum from 390 to 750 nm, and its place is only rough.", "r²SCAN puts the filled d bands of Au too high, so any transitions from them begin too low, in a true metal by some tenths of an eV.", "The lowest plasmon is taken as the first energy at which ε₁ rises through zero with an ε₂ under 2, or under 5 if that zero is sharp. The strongest peak of energy loss can lie far higher."], "caution": "The crystal's structure or ground state is in some doubt; see the notes after the results.", "structure": {"cell": {"a": 3.533, "b": 18.124, "c": 4.915}, "sites": [["Ca", "4c", 0, 0.1044, 0.25], ["Ca", "4c", 0, 0.2838, 0.25], ["Au", "4c", 0, 0.4596, 0.25], ["N", "4c", 0, 0.6932, 0.25]], "relaxed_in": "r²SCAN", "starting_structure": "a measured one from the Crystallography Open Database"}, "values": {"unscreened_plasma_energy_of_free_electrons_eV": 1.84, "least_unscreened_plasma_energy_over_polarisations_eV": 0.27, "polarisation_of_plasmon_and_onset": "along a", "lowest_plasmon_eV": 1.01, "interband_onset_eV": null, "width_of_clear_window_above_plasmon_eV": 0.0, "reflectance_percent": {"450 nm": 46, "550 nm": 44, "633 nm": 45, "650 nm": 45}, "permittivity_at_633_nm": {"ε1": 6.5, "ε2": 19}, "dip_in_reflectance": {"wavelength_nm": 390, "reflectance_percent": 32}, "interband_ε2": {"0.5 eV": 1.9, "0.75 eV": 0.83, "1 eV": 3.1, "1.25 eV": 6.6, "1.5 eV": 9.9, "2 eV": 18, "3 eV": 7.3, "5 eV": 4.6}, "colour_CIELAB": {"L*": 72, "a*": 1, "b*": -1, "C*": 1}, "sunlight_absorbed_by_an_opaque_piece_percent": 58, "daylight_through_a_10_nm_film_percent": 32, "width_of_hyperbolic_range_eV": 0.66, "absorption_of_a_small_sphere_in_water_um2_per_um3": {"400 to 700 nm": 19, "700 to 1350 nm": 5.1}, "mean_interband_ε2_from_800_to_2500_nm": 4.3}, "ground_state": {"method": "r²SCAN", "program": "dft", "energy_above_hull_meV_per_atom": 0, "magnetic_order": "none"}, "notes_on_the_results": {"notes": ["The free electrons' plasma energy is 1.84 eV (2.6 along a, 0.3 along b and 1.9 along c). The plasmon is given for light polarised along a, where the crystal conducts best. With the transitions between bands, the lowest plasmon lies at 1.01 eV, where that polarisation's ε₁ rises through zero and ε₂, with the free electrons' part, is 1.8. By axis, the lowest plasmons are: 1.01 eV along a, 4.29 eV (a zero at 3.15 eV is too damped) along b and none under 8 eV (a zero at 0.47 eV is too damped) along c.", "Up to 8 eV, the mean ε₂ of the transitions between bands has local peaks of 19 at 1.9 eV and 4.7 at 5.1 eV. For light polarised along a, the ε₂ of the transitions between bands is already over 1 at 0.3 eV, the lowest energy that is looked at, so no onset is given. But it falls under 1 higher up. Counting only energies below 5 eV, it stays there longest from 0.74 eV, and that stretch ends at 0.98 eV. It is over 1 at the plasmon, so no clear window, in which it would stay under 1, opens there.", "At 633 nm, by axis, ε is 4.5 + 7.1i along a, 12 + 17i along b and 3.3 + 32i along c. Depending on the polarisation, it reflects 30% along a, 46% along b and 59% along c, a contrast of 29 points.", "Between 0.5 and 5 eV, a small sphere of it in water absorbs with its most prominent peak at 4.09 eV, where its cross-section for each volume is 75 μm² per μm³ and ε is −1.5 + 4.2i for the polarisation that absorbs most. The sphere's plasmon needs ε₁ near −3.5 and a small ε₂.", "From 0.3 eV, the lowest energy that is looked at, to 0.96 eV the crystal is hyperbolic: ε₁ is negative for one polarisation and positive for another, and in both larger in size than ε₂. The loss matters least at 0.65 eV, where ε is −21 + 3.8i along a, 14 + 0.80i along b and 9.4 + 1.5i along c. Its upper end is set by the negative ε₁, where ε is −1.5 + 1.7i along a.", "The remaining notes are on the crystal's structure and ground state.", "The ground state's bands, in r²SCAN, touch or overlap only slightly, and that functional can close a real gap."]}, "run_times": {"this_property": ["r²SCAN single point with independent-particle optics (8 atoms, 200 k-points, 66 empty bands): 7.7 min on 4 vCPUs (AMD EPYC)."]}}